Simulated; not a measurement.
{"formula": "Ti4Sn2CO", "space_group": "P-3m1", "property": "Bader charges", "method": {"name": "r²SCAN, with Bader's analysis of the density", "program": "our DFT code", "known_error": "In our tests on over 100 crystals, our DFT code's and VASP's mean charges of an element differed by 0.01 e in the median, and by about 0.3 e at most, in perchlorates, where our DFT code's match a calculation with all the electrons."}, "notes": ["Sites are numbered by element in the order of the structure's list, and are given only where an element's atoms differ by 0.05 e or more.", "A Bader charge is not an oxidation state: in a salt it's usually smaller, and in an alloy it also counts how the atoms share the space.", "Our own script averages the atoms' charges, and gives any maximum of the density on a bond between two like atoms of a non-metal or metalloid to those atoms.", "Electrons between the atoms, as in an electride, count as an atom's unless the density has a maximum there.", "The values leave out spin–orbit coupling."], "structure": {"cell": {"a": 3.2, "c": 13.319}, "sites": [["Ti", "2d", "1/3", "2/3", 0.0826], ["Ti", "2d", "1/3", "2/3", 0.4253], ["Sn", "2d", "1/3", "2/3", 0.7449], ["C", "1a", 0, 0, 0], ["O", "1b", 0, 0, 0.5]], "relaxed_in": "r²SCAN", "starting_structure": "a calculated one from the Open Quantum Materials Database"}, "values": {"mean_charges_e": {"Ti": 1.37, "Sn": -0.92, "C": -2.12, "O": -1.54}, "charges_of_unlike_sites_e": {"Ti1": 1.5, "Ti2": 1.25}, "mean_basin_volumes_Å3": {"Ti": 10.3, "Sn": 26.2, "C": 14.2, "O": 10.2}}, "ground_state": {"method": "r²SCAN", "program": "our DFT code", "energy_above_hull_meV_per_atom": 100, "magnetic_order": "none"}, "run_times": {"this_property": ["Our DFT code, r²SCAN single point with Bader charges (8 atoms, 972 k-points): 21 s on 4 vCPUs (Intel Xeon)."]}}